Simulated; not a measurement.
{"material": "amorphous Al₅₇Si₂₃Mg₂₀ oxide", "nominal_atomic_percent": {"Al": 22.66, "Mg": 7.95, "O": 60.24, "Si": 9.15}, "how_its_cells_were_made": "The learned potential PET-MAD-S 1.6 cooled 6 melts of about 98 atoms (starting temperature 3600 to 4500 K) at 80 to 98 K/ps, with its pressure corrected to DFT's, to 45% of their starting temperature, and then to 300 K in a few ps. VASP, in r²SCAN+rVV10 without spin, then relaxed each glass's atoms and volume at 0 K. Springs kept the hot anions from pairing. So fast a quench leaves more disorder than a real glass has, and the composition may really crystallise or unmix.", "cells": 6, "density": {"method": "The volume that VASP's r²SCAN+rVV10 gave after the learned potential's quench.", "known_error": "It was 4% from the measured density (root mean square) in 45 oxide glasses and dense films.", "g_per_cm3": 2.9}, "thermal_conductivity": {"method": "Calculated by the harmonic theory of Allen and Feldman, in r²SCAN+rVV10 without spin, by our plane-wave PAW DFT code. That relaxed each cell's atoms again at its volume, to 0.003 eV/Å, and found its force constants by perturbation theory, at 500 eV and Γ. They were interpolated to 4×4×4 wavevectors, with the long-ranged forces of the Born charges. A mode's diffusivity sums its couplings to the others by the heat flux, and we gave that sum's delta function a Gaussian's standard deviation of 1.4 to 1.5 meV, which is four spacings of the lower half of the modes. The modes have Bose–Einstein statistics, and the structure is frozen at every temperature. Anharmonicity, the long free paths of sound waves, any electrons' heat and a film's interfaces are left out.", "known_error": "It usually reads low, and it failed its check on films. For about 55 bulk oxide glasses at room temperature, it gave a median 0.8 of the measured value, and 0.65 to 1.1 for eight in ten. About a quarter of those were measured as diffusivities, which we multiplied by our own heat capacities. For 19 oxide and nitride films the median was 0.8 too, but that range was 0.5 to 1.6, and it predicted the changes between one laboratory's films no better than assuming none. In–Zn and In–Ga–Zn oxides read 0.45 to 0.75, and no oxide of Hf or Zr could be checked. Other temperatures are nearly unchecked, and the cold values can be much lower still, as Si₃N₄'s was at 100 K.", "numerical_tests": "In tests on three to fourteen oxide cells each, other k-points, a higher cutoff or HSE06 moved the value at 300 K by under 2%. Twice the atoms moved Al₂O₃'s by 2%, and SiO₂'s by −1 ± 8%. VASP's force constants, with our own sum, agreed within 3% in two cells.", "cautions": ["Some of these results are doubtful; see the notes after them."], "at_300_k_w_per_m_k": 1.27, "its_standard_error_over_the_cells": 0.03, "by_cell_at_300_k_w_per_m_k": {"1": 1.19, "2": 1.27, "3": 1.2, "4": 1.29, "5": 1.37, "6": 1.31}, "thermal_diffusivity_at_300_k_mm2_per_s": 0.554, "by_temperature_w_per_m_k": {"100 K": 0.53, "150 K": 0.809, "200 K": 1.02, "250 K": 1.16, "300 K": 1.27, "400 K": 1.41, "500 K": 1.49, "600 K": 1.54}, "notes_on_the_results": {"cautions": ["In cell 3, some interpolated modes away from Γ are imaginary, and are left out.", "In cell 5, halving or doubling the Gaussian changes the value at 100 K by 10%."]}}, "minimum_thermal_conductivity": {"method": "Cahill and Pohl's formula, for comparison, with the speeds of sound from Voigt's averages of VASP's r²SCAN+rVV10 elastic constants. For those a learned potential proposed how the ions follow a strain.", "known_error": "For about 75 oxides and nitrides, the value at 300 K was a median 1.0 times the measured one, and 0.7 to 1.6 for eight in ten. Such cells' Young's moduli average about a fifth under the measured ones, so the speeds are probably a tenth low.", "longitudinal_and_transverse_speeds_km_per_s": [7.34, 4.01], "at_300_k_w_per_m_k": 1.3, "at_high_temperature_w_per_m_k": 1.7}, "thermodynamics": {"method": "Our harmonic sums over the same r²SCAN+rVV10 modes of our DFT code, at constant volume.", "known_error": "They weren't checked against measurements. They leave out anharmonicity, expansion, the glass transition and the configurational entropy.", "heat_capacity_j_per_g_k": {"100 K": 0.248, "150 K": 0.422, "200 K": 0.571, "250 K": 0.694, "300 K": 0.792, "400 K": 0.93, "500 K": 1.02, "600 K": 1.07}, "vibrational_entropy_at_300_k_j_per_k_and_mole_of_atoms": 13.9, "zero_point_energy_mev_per_atom": 91.8}, "vibrations": {"method": "Our sums over the same harmonic r²SCAN+rVV10 modes and Allen–Feldman diffusivities of our DFT code, with the cells pooled. A participation ratio is 1 where all atoms share a mode's energy equally.", "known_error": "They weren't checked against measurements. In four cells of various glasses, VASP's wavenumbers agreed within about 5 cm⁻¹ (root mean square). So small a cell describes the lowest band poorly, and overstates a localised mode's participation ratio.", "columns": ["per cent of the modes", "their mean diffusivity in mm²/s", "per cent of the conductivity at 300 K", "their mean participation ratio at Γ", "per cent of the infrared intensity at Γ, by the Born charges of every cell"], "by_wavenumber_per_cm": {"0 to 100": [3.2, 1.158, 10.3, 0.37, 0.5], "100 to 200": [11.9, 0.733, 23.3, 0.47, 2.0], "200 to 300": [14.6, 0.643, 23.5, 0.47, 4.4], "300 to 400": [14.2, 0.553, 17.7, 0.49, 8.2], "400 to 500": [12.6, 0.468, 11.5, 0.47, 11.2], "500 to 600": [10.3, 0.386, 6.5, 0.41, 12.0], "600 to 700": [9.3, 0.305, 3.8, 0.34, 13.1], "700 to 800": [6.7, 0.215, 1.5, 0.23, 12.4], "800 to 900": [5.8, 0.185, 0.9, 0.15, 13.5], "900 to 1000": [6.1, 0.171, 0.7, 0.13, 10.9], "1000 to 1100": [3.6, 0.173, 0.3, 0.08, 8.1], "1100 to 1200": [1.4, 0.139, 0.1, 0.04, 3.2], "1200 to 1300": [0.1, 0.108, 0.0, 0.02, 0.5]}}, "dielectric_response": {"method": "Perturbation theory in r²SCAN+rVV10 by our DFT code, on a shifted 2×2×2 mesh, with the ions' part from the harmonic modes at Γ. One soft mode can dominate that part in a cell, so these are medians over every cell.", "known_error": "These weren't themselves checked against measurements. In 356 oxide cells both constants were a median 2% above those of a method in VASP, whose static constant erred by about 25% against measured oxides. That one was 1.6 to 1.8 times too high for five of nine films with much La or Zr, and only 0.4 to 0.6 of the four highest measured constants, those of Nb₂O₅, SrTa₂O₆, LaLuO₃ and a bismuth borate.", "electronic_dielectric_constant": 2.64, "static_dielectric_constant": 7.89, "mean_born_charges_e": {"Al": 2.72, "Mg": 2.05, "O": -1.76, "Si": 3.09}}, "run_times": ["r²SCAN+rVV10 relaxation, perturbation theory with a field and Allen–Feldman sums in our DFT code, 6 runs (96 to 103 atoms): 318 to 410 s each on 16 vCPUs (AMD EPYC)."]}